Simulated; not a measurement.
{"title": "Selective deposition: Hf(NMe₂)₄ [tetrakis(dimethylamido)hafnium] on a layer of the inhibitor OctPO₃H₂ [octylphosphonic acid] on amorphous SiO₂ with 4.1 OH per nm²", "layer": {"each_molecule_binds_by": "OctPO₃H₂ + OH* → PC₈H₁₈O₃* + H₂O", "molecules_in_the_full_cell": 6, "molecules_per_nm2": 4.1, "note": "The layer is taken as given here, whether or not it would form and last at a process's temperature."}, "notation": "A star marks what is bound to the surface, and an inhibitor's group is written as its formula in square brackets.", "series": [{"series": "Selective deposition: Hf(NMe₂)₄ [tetrakis(dimethylamido)hafnium] on a layer of OctPO₃H₂ [octylphosphonic acid] on each surface", "what_changes": "the surface"}, {"series": "Selective deposition: each precursor on a layer of OctPO₃H₂ [octylphosphonic acid] on amorphous SiO₂ with 4.1 OH per nm²", "what_changes": "the precursor"}, {"series": "Selective deposition: Hf(NMe₂)₄ [tetrakis(dimethylamido)hafnium] on a layer of each inhibitor on amorphous SiO₂ with 4.1 OH per nm²", "what_changes": "the inhibitor"}], "method": {"slab": "The slab was cut from a glass that the learned potential PET-MAD-S 1.6 quenched from the melt, and that r²SCAN+rVV10 relaxed to zero stress. Its lower part is held, and the cut bonds there are capped with H or OH. That potential chose which silanols to condense, and annealed the top, and r²SCAN+rVV10 then chose among several forms. Learned potentials proposed the layer's packing. For this record DFT relaxed all but the 34 held atoms of the slab's 269 (Si₂₉P₆C₄₈H₁₁₄O₇₂), in a periodic cell of 12.05 by 12.04 Å at 91° (1.45 nm²) that is 37.5 Å high. Those atoms and that height are the full layer's.", "dft": "Plane-wave PAW DFT, with a cutoff of 540 eV (around which the plane waves fade out), the Γ point alone, Gaussian smearing of 0.01 eV and a dipole correction. Each gas is one molecule in a box, at the same cutoff. Structures were converged on r²SCAN+rVV10's own forces, to 0.05 eV/Å, or at worst 0.1, unless a doubt says otherwise, by our optimiser, in which a learned potential only chooses the next point. Each energy is then a single point with a search for lower electronic states, magnetic ones included. The values in HSE06-D3(BJ), optB88-vdW, rev-vdW-DF2 and ωB97M-V are such single points on r²SCAN+rVV10's structures, and not those methods' own minima or saddles.", "search": "The structures were proposed by the potential PET-MAD (PET-MAD-S 1.6, learned from r²SCAN without spin), with D3(BJ) added. For binding, the whole precursor was dropped on the layer from up to 36 starts, and the lowest were briefly annealed with the layer. A reaction's own start counts as bound too, unless the potential's way in to it has a hump that would hinder it. A lower start behind such a hump is noted, or listed as a reaction if it binds by over 1.8 eV. Each search's energies count from the lowest, in DFT, of a few forms of the layer alone, among them any lower one that it had itself made. These reactions were searched, unless a note says otherwise: up to three sorts with the face itself, at the roomiest places that the layer leaves, and the likeliest of a few sorts of attack on the inhibitor. For each, the precursor was lowered into the layer from up to 36 starts, held with its bonds half made, and annealed. The lowest structures were climbed to saddles, or scanned along those bonds. Where the top was low, the precursor was also drawn back out by stages, to look for a higher point on its way in. DFT then converged the best path's top and its products, but didn't follow the path between them. A saddle has a negative curvature in DFT along the reacting bonds, and may have soft unstable motions besides. Where none was reached, the top is a structure that springs held, without the springs' energy, which can lie above or below the true saddle. Where the way in has a top too, the values are for the one whose free energy at 500 K is estimated to be higher, and each rate takes whichever is higher by its own method and temperature. Where DFT's top came out low enough for the way in to matter, that way was searched again, and its hump is given if DFT has it over 0.1 eV above the top. A second learned potential also annealed some of the best structures, and its structure is used where DFT found that clearly lower. Where that had lowered a saddle much, its products were also relaxed from there, and are given if they're clearly lower. A lower pose or path, or another reaction altogether, may exist.", "warnings": "The optimiser's points go through the program's interface for dynamics, which can warn of a trajectory's energy whenever the search jumps to an unrelated structure. A real change of electronic state at a given structure shows against its single point, and is then listed as a doubt.", "states": "All of these are r²SCAN+rVV10's, unless a key names another method. An atom's number is its place in the cell, and a bonded neighbour is any atom within about 1.3 times the sum of the covalent radii, which at a saddle can be a mere contact. Energies count from the surface before the step, with any arriving gas far away. A slab's gap and edges are those of the whole thin slab at its k-points, surface states and underside included, so they aren't the material's own. The dipole is the whole cell's, and is positive where its positive end is on top. The room above a site is the mean distance to the inhibitors' nearest heavy atom from points 1.5, 3 and 4.5 Å above it, each counted up to 6 Å. Positions are those of the precursor and the atoms that hold it, with the vacuum along +z.", "rates": "Rates are by transition-state theory, from each named method's energies on r²SCAN+rVV10's structures, with a value for each temperature. The spread is the range of the methods' logarithms. rev-vdW-DF2 and optB88-vdW are close kin, so their agreement shows little. Gases are ideal, with their translation, rigid rotation, symmetry number and spin. Calculated vibrations are r²SCAN+rVV10's harmonic ones, of the whole molecule and of the surface's light atoms that it engages. A small imaginary one counts as real, and any under 50 cm⁻¹ is raised to that. Estimated vibrations come from a rule of ours, which turns a gas's rigid motions into soft vibrations and is fitted to calculated ones, so their prefactors are only typical ones. On 919 calculated states, most of them outside that fit, it misses the free energy's thermal part by 12% on average (about 13-fold in a rate at 280 °C), and by far more with bulky ligands, so it's shifted to match a like calculated state where there is one. For a bulky precursor that is bonded or reacting on an insulator's layer, that shift instead comes from fits of ours to how tightly its structure is held, made on about 4,000 calculated states. With each face left out in turn, they miss those states' thermal part by 5% on average (about threefold in a rate at 250 °C). They're less sure in the most crowded states, and at a top that is no saddle. Every site is taken to cover 0.2 nm², to match the calculated one, to ignore its neighbours and to trap each molecule that strikes it while it's empty. Desorption follows from that by detailed balance. “At once” marks a constant over kT/h, about 10¹³ s⁻¹, where this theory fails and no spread is given. A reaction's rate is how fast an unreacted site is converted for good, if that were its only reaction. A product can fall back until its by-product leaves, or until a further step uses it up, which is assumed to take a second. Only the time that a site spends unreacted is counted, so a rate can exceed that step's. The rate includes the wait for a molecule, so it can't exceed the collisions, and methods that all reach that limit may still differ on the barrier. Tunnelling, other conformers and a weakly bound molecule's free gliding are left out, so the spread isn't the whole error. These are single steps on an ideal face, and not rates of growth."}, "known_errors": ["This method's transition states missed our check against measurements: r²SCAN+rVV10 put 18 of 19, mostly of small molecules on silicon and metals, lower against the gas than experiments do, and was off by 0.38 eV on average (76% of their mean size, or 3.7 decades in a rate at 250 °C), and rev-vdW-DF2 by 0.30 eV (59%). A second check judged r²SCAN+rVV10's mean errors by pass marks that we fixed beforehand. Its measurements are mostly of small molecules, and its desorptions mostly of weakly bound ones, near 200 K. The 55 free-energy barriers to desorption from metals were 22% off, mostly too high, which passes, but is no better than guessing one value for all (rev-vdW-DF2 was 30% off, mostly too low, and misses). Without Au and Ag r²SCAN+rVV10's error is 32%, which would miss. The 31 on bare oxides and graphite were 18% off, which passes (rev-vdW-DF2 was 29% off, and misses). The 20 prefactors of desorption were 1.5 decades off, mostly too high, which only just passes, but is no better than guessing one value for all. The 16 free-energy barriers to a first reaction on metals were 26% off, mostly too low, which misses (rev-vdW-DF2 was 26% off, mostly too low, and misses). The 14 free-energy barriers to a layer's decomposition on metals were 51% off, mostly too high, which misses, and is no better than guessing one value for all (rev-vdW-DF2 was 50% off, and misses). The worst was four times too high, in a perfect layer that left its fragments no free site, and 3 more layers gave no value. The 10 chances that a precursor reacts at a collision were 4.2 decades off, too high in 8, which misses, and is no better than guessing one value for all (rev-vdW-DF2 was 4.0 decades off, too high in 8, and misses). About half of those references are our estimates from the dose that saturates a face, whereas the calculation is for its best site. The 12 chances that H₂ or CH₄ reacts at a collision with a metal were 1.6 decades off, too high in 12, which passes (rev-vdW-DF2 was 1.0 decades off, too high in 10, and passes). The 43 full layers' densities were 27% off, which misses. On metals the outcome was right for 42 of 43 molecules that react on heating, and 18 of 27 that leave whole, which misses. Another 5 of its slowest cases hadn't ended. No rate was checked for a precursor of Mo, Ru or Hf, on a native oxide, or for any precursor on a layer.", "The layer is one packing in a small periodic cell, on an ideal slab, and a missing molecule repeats in every cell. A real layer has a range of gaps, and boundaries and dirt, and can spread aside to make room. A co-reactant can also change it, as by hydrolysing a silane's remaining ligands. So these numbers don't say whether a real film grows. No barrier in a layer has been checked against a measurement.", "Forty cases on layers were searched again, from another seed and with twice the effort. In r²SCAN+rVV10, 76 bound states moved by 0.06 eV on average (5% of the binding), and three were lower by 0.2 to 0.9 eV. 126 reactions' tops moved by 0.15 eV (13% of their mean distance from the gas's level): 12 were lower by 0.2 to 1.3 eV, and 14 higher by 0.2 to 1.0. So the fastest rate at 250 °C moved over a hundredfold on 17 of 75 faces. Both searches share their potentials and their rules for sites, and can miss the same path.", "Outside the rates, energies are electronic ones, extrapolated to no smearing, with no zero-point, thermal or entropy terms and no spin–orbit coupling. They hold for this slab and coverage, and the slab's size wasn't varied for this case.", "These are calculated steps on ideal slabs, and no forecast of whether or where a film grows, even where the methods agree. A rule that we built on such steps called 22 of 50 published cases of selective deposition rightly (44%), where always saying “no selectivity” gets 25.", "The SiO₂ slab isn't in its lowest form. The values here count from the slab as it was prepared, unless they say otherwise."], "doubts": ["This is one patch of 1.5 nm² of one glass, whose sites differ from each other and from other patches'. It has strained small rings, and hollows about 5 Å deep."], "on_the_full_layer": {"the_layer_alone": {"room_above_the_roomiest_site_Å": 2.6, "gap_eV": {"r²SCAN+rVV10": 5.5, "HSE06-D3(BJ)": 6.57}, "band_edges_from_the_vacuum_eV": {"r²SCAN+rVV10": {"highest_filled": -6.57, "lowest_empty": -1.07}, "HSE06-D3(BJ)": {"highest_filled": -7.35, "lowest_empty": -0.78}}, "dipole_e_Å": 0.19}, "binding": {"value": {"quantity": "adsorption energy of the whole precursor, which is negative where it binds", "eV": {"r²SCAN+rVV10": -0.8, "HSE06-D3(BJ)": -0.73, "optB88-vdW": -1.1, "rev-vdW-DF2": -0.67, "ωB97M-V": -0.96}, "agreement": "The slab's 5 methods with dispersion agree on the sign, and span 0.43 eV, or 54% of r²SCAN+rVV10's value."}, "held_by": "no bond or hydrogen bond, going by distances", "shortest_distances_Å": {"its Hf to an inhibitor's H": 3.14}, "height_of_its_Hf_above_the_undisturbed_layer's_highest_heavy_atom_Å": 0.6, "bader_charge_of_the_bound_molecule_e": 0.02}, "reactions": [{"sort": "an attack at the inhibitor's own O–H", "equation": "[C₈H₁₇O₃P]H* + Hf(NMe₂)₄ → [C₈H₁₇O₃P]Hf(NMe₂)₃* + HNMe₂"}], "not_searched": ["The layer leaves no site for exchange of its NMe₂ with the face's O–H."], "rates": {"celsius": [150, 250, 350], "gas_pressure_Pa": 10, "log10_collisions_with_a_site_per_second": [4.1, 4.1, 4.0], "the_whole_molecule": {"vibrations": "estimated", "entropy_of_adsorption_J_per_mol_K_at_250_C_and_1_bar": -215, "desorption": {"log10_prefactor_per_second_at_250_C": 19.1, "arrhenius_activation_energy_eV_at_250_C": {"r²SCAN+rVV10": 0.69, "optB88-vdW": 0.98, "ωB97M-V": 0.84}, "log10_rate_constant_per_second": {"r²SCAN+rVV10": [10.9, 12.5, "at once"], "rev-vdW-DF2": [12.4, "at once", "at once"], "optB88-vdW": [7.4, 9.6, 11.1], "HSE06-D3(BJ)": [11.7, "at once", "at once"], "ωB97M-V": [9.0, 11.0, 12.3], "spread": [5.0, null, null]}}, "log10_share_of_sites_taken_if_it_did_not_react": {"r²SCAN+rVV10": [-6.8, -8.4, -9.5], "rev-vdW-DF2": [-8.3, -9.6, -10.5], "optB88-vdW": [-3.2, -5.5, -7.1], "HSE06-D3(BJ)": [-7.6, -9.0, -10.0], "ωB97M-V": [-4.9, -6.9, -8.2], "spread": [5.1, 4.1, 3.4]}}, "reactions": [{"equation": "[C₈H₁₇O₃P]H* + Hf(NMe₂)₄ → [C₈H₁₇O₃P]Hf(NMe₂)₃* + HNMe₂, where the inhibitor's group is in square brackets", "vibrations": "estimated", "over_its_transition_state_from_the_bound_molecule": {"log10_prefactor_per_second_at_250_C": 6.9, "arrhenius_activation_energy_eV_at_250_C": {"r²SCAN+rVV10": 1.89, "rev-vdW-DF2": 2.21, "optB88-vdW": 1.93, "HSE06-D3(BJ)": 2.21, "ωB97M-V": 1.57}, "log10_rate_constant_per_second": {"r²SCAN+rVV10": [-15.7, -11.4, -8.4], "rev-vdW-DF2": [-19.5, -14.4, -11.0], "optB88-vdW": [-16.1, -11.7, -8.7], "HSE06-D3(BJ)": [-19.5, -14.4, -11.0], "ωB97M-V": [-11.9, -8.3, -5.9], "spread": [7.6, 6.1, 5.1]}}, "log10_reverse_rate_constant_per_second": {"r²SCAN+rVV10": [11.9, 12.3, 12.6], "rev-vdW-DF2": [12.8, 13.0, "at once"], "optB88-vdW": [12.9, "at once", "at once"], "HSE06-D3(BJ)": [12.7, 12.9, 13.1], "ωB97M-V": [11.0, 11.6, 12.0], "spread": [1.9, null, null]}, "log10_chance_that_a_colliding_molecule_reacts_before_it_leaves": {"r²SCAN+rVV10": [-26.6, -23.8, -22.0], "rev-vdW-DF2": [-31.9, -28.2, -25.6], "optB88-vdW": [-23.5, -21.4, -20.0], "HSE06-D3(BJ)": [-31.1, -27.6, -25.1], "ωB97M-V": [-20.9, -19.3, -18.1], "spread": [11.0, 8.9, 7.5]}, "log10_rate_per_site_per_second": {"r²SCAN+rVV10": [-22.4, -19.8, -17.9], "rev-vdW-DF2": [-27.8, -24.1, -21.6], "optB88-vdW": [-19.4, -17.3, -15.9], "HSE06-D3(BJ)": [-27.0, -23.5, -21.0], "ωB97M-V": [-16.8, -15.2, -14.1], "spread": [11.0, 8.9, 7.5]}}]}}, "on_the_layer_with_one_molecule_missing": {"the_layer_alone": {"room_above_the_roomiest_site_Å": 3.5, "gap_eV": {"r²SCAN+rVV10": 5.83, "HSE06-D3(BJ)": 6.81}, "band_edges_from_the_vacuum_eV": {"r²SCAN+rVV10": {"highest_filled": -7.05, "lowest_empty": -1.22}, "HSE06-D3(BJ)": {"highest_filled": -7.75, "lowest_empty": -0.94}}, "dipole_e_Å": 0.07}, "binding": {"value": {"quantity": "adsorption energy of the whole precursor, which is negative where it binds", "eV": {"r²SCAN+rVV10": -0.85, "HSE06-D3(BJ)": -0.82, "optB88-vdW": -1.11, "rev-vdW-DF2": -0.72, "ωB97M-V": -0.97}, "agreement": "The slab's 5 methods with dispersion agree on the sign, and span 0.39 eV, or 46% of r²SCAN+rVV10's value."}, "held_by": "no bond or hydrogen bond, going by distances", "shortest_distances_Å": {"its N to an inhibitor's H": 2.53}, "height_of_its_Hf_above_the_undisturbed_layer's_highest_heavy_atom_Å": 1.2, "bader_charge_of_the_bound_molecule_e": 0.02, "notes_on_the_results": {"doubts": ["The search met a form of the layer that lies 0.26 eV below the one that it was given, and its energies count from that."]}}, "reactions": [{"sort": "exchange of its NMe₂ with the face's O–H", "equation": "O–H* + Hf(NMe₂)₄ → O–Hf(NMe₂)₃* + HNMe₂"}, {"sort": "an attack at the inhibitor's own O–H", "equation": "[C₈H₁₇O₃P]H* + Hf(NMe₂)₄ → [C₈H₁₇O₃P]Hf(NMe₂)₃* + HNMe₂"}], "rates": {"celsius": [150, 250, 350], "gas_pressure_Pa": 10, "log10_collisions_with_a_site_per_second": [4.1, 4.1, 4.0], "the_whole_molecule": {"vibrations": "estimated", "entropy_of_adsorption_J_per_mol_K_at_250_C_and_1_bar": -215, "desorption": {"log10_prefactor_per_second_at_250_C": 19.1, "arrhenius_activation_energy_eV_at_250_C": {"r²SCAN+rVV10": 0.74, "optB88-vdW": 0.99, "HSE06-D3(BJ)": 0.71, "ωB97M-V": 0.86}, "log10_rate_constant_per_second": {"r²SCAN+rVV10": [10.3, 12.0, "at once"], "rev-vdW-DF2": [11.9, "at once", "at once"], "optB88-vdW": [7.2, 9.5, 11.0], "HSE06-D3(BJ)": [10.7, 12.3, "at once"], "ωB97M-V": [8.8, 10.8, 12.1], "spread": [4.7, null, null]}}, "log10_share_of_sites_taken_if_it_did_not_react": {"r²SCAN+rVV10": [-6.2, -7.9, -9.1], "rev-vdW-DF2": [-7.7, -9.2, -10.1], "optB88-vdW": [-3.1, -5.4, -7.0], "HSE06-D3(BJ)": [-6.5, -8.2, -9.3], "ωB97M-V": [-4.7, -6.7, -8.1], "spread": [4.6, 3.8, 3.1]}}, "reactions": [{"equation": "O–H* + Hf(NMe₂)₄ → O–Hf(NMe₂)₃* + HNMe₂"}, {"equation": "[C₈H₁₇O₃P]H* + Hf(NMe₂)₄ → [C₈H₁₇O₃P]Hf(NMe₂)₃* + HNMe₂, where the inhibitor's group is in square brackets", "vibrations": "calculated and estimated", "over_its_transition_state_from_the_bound_molecule": {"log10_prefactor_per_second_at_250_C": 12.3, "arrhenius_activation_energy_eV_at_250_C": {"r²SCAN+rVV10": 0.35, "rev-vdW-DF2": 0.43, "optB88-vdW": 0.35, "HSE06-D3(BJ)": 0.45, "ωB97M-V": 0.3}, "log10_rate_constant_per_second": {"r²SCAN+rVV10": [8.1, 8.9, 9.5], "rev-vdW-DF2": [7.2, 8.2, 8.9], "optB88-vdW": [8.1, 8.9, 9.4], "HSE06-D3(BJ)": [6.9, 7.9, 8.6], "ωB97M-V": [8.7, 9.4, 9.8], "spread": [1.8, 1.5, 1.2]}}, "log10_reverse_rate_constant_per_second": {"r²SCAN+rVV10": [3.7, 6.2, 7.9], "rev-vdW-DF2": [6.3, 8.3, 9.6], "optB88-vdW": [5.1, 7.3, 8.8], "HSE06-D3(BJ)": [4.9, 7.1, 8.7], "ωB97M-V": [2.0, 4.8, 6.7], "spread": [4.3, 3.5, 2.9]}, "desorption_of_its_by_product": {"log10_prefactor_per_second_at_250_C": 17.4, "arrhenius_activation_energy_eV_at_250_C": {"r²SCAN+rVV10": 0.54, "rev-vdW-DF2": 0.47, "optB88-vdW": 0.63, "HSE06-D3(BJ)": 0.48, "ωB97M-V": 0.54}, "log10_rate_constant_per_second": {"r²SCAN+rVV10": [10.9, 12.2, 13.0], "rev-vdW-DF2": [11.8, 12.8, "at once"], "optB88-vdW": [9.8, 11.3, 12.2], "HSE06-D3(BJ)": [11.6, 12.7, "at once"], "ωB97M-V": [10.9, 12.1, 13.0], "spread": [2.0, 1.5, null]}}, "log10_chance_that_a_colliding_molecule_reacts_before_it_leaves": {"r²SCAN+rVV10": [-2.2, -3.1, -3.7], "rev-vdW-DF2": [-4.6, -5.1, -5.3], "optB88-vdW": [-0.1, -0.7, -1.6], "HSE06-D3(BJ)": [-3.8, -4.4, -4.7], "ωB97M-V": [-0.4, -1.5, -2.3], "spread": [4.5, 4.4, 3.7]}, "log10_rate_per_site_per_second_if_it_were_the_only_reaction": {"r²SCAN+rVV10": [2.0, 1.0, 0.4], "rev-vdW-DF2": [-0.5, -1.0, -1.3], "optB88-vdW": [4.1, 3.4, 2.4], "HSE06-D3(BJ)": [0.4, -0.3, -0.7], "ωB97M-V": [3.8, 2.6, 1.8], "spread": [4.6, 4.4, 3.7]}}]}}, "run_times": ["annealing of the layer with the learned potential PET-MAD and D3(BJ), 2 runs (241 to 269 atoms): 1,584 to 1,885 s each on 16 vCPUs (AMD EPYC, Intel Xeon).", "search for the precursor's poses on the layer with the learned potential PET-MAD and D3(BJ) (306 atoms): 1,173 s on 32 vCPUs (AMD EPYC).", "search for the precursor's reaction in the layer with the learned potential PET-MAD and D3(BJ) (306 atoms): 5,894 s on 32 vCPUs (AMD EPYC).", "r²SCAN+rVV10 relaxation of a molecule in the DFT code, with the learned potential PET-MAD choosing the steps (37 atoms): 101 s on 16 vCPUs (AMD EPYC).", "r²SCAN+rVV10 single point of a molecule in the DFT code, with a search for lower electronic states (37 atoms): 54 s on 16 vCPUs (AMD EPYC).", "r²SCAN+rVV10 relaxation, with the learned potential PET-MAD choosing the steps, 21 runs (241 to 306 atoms): 77 to 745 s each on 16 vCPUs (AMD EPYC, Intel Xeon).", "anneals by molecular dynamics, and relaxations with a learned potential, and not DFT, 5 runs (278 to 306 atoms): 187 to 204 s each on one shared H100.", "r²SCAN+rVV10 single point, with a search for lower electronic states, 13 runs (241 to 306 atoms): 133 to 582 s each on 16 vCPUs (AMD EPYC, Intel Xeon).", "r²SCAN+rVV10 search for a saddle in the DFT code, with the learned potential PET-MAD choosing the steps, 6 runs (278 to 306 atoms): 255 to 1,607 s each on 16 vCPUs (AMD EPYC, Intel Xeon).", "r²SCAN+rVV10 relaxation of a molecule in the DFT code, with the learned potential PET-MAD choosing the steps (10 atoms): 20 s on 8 vCPUs (AMD EPYC).", "r²SCAN+rVV10 single point of a molecule in the DFT code, with a search for lower electronic states (10 atoms): 21 s on 8 vCPUs (AMD EPYC).", "rev-vdW-DF2 single point, with a search for lower electronic states, 2 runs (241 to 269 atoms): 84 to 199 s each on 16 vCPUs (Intel Xeon).", "optB88-vdW single point, with a search for lower electronic states, 2 runs (241 to 269 atoms): 155 to 188 s each on 16 vCPUs (Intel Xeon).", "HSE06-D3(BJ) single point, with a search for lower electronic states, 2 runs (241 to 269 atoms): 590 to 934 s each on 16 vCPUs (Intel Xeon).", "ωB97M-V single point, with a search for lower electronic states, 2 runs (241 to 269 atoms): 1,241 to 2,099 s each on 16 vCPUs (AMD EPYC, Intel Xeon).", "rev-vdW-DF2 single point of a molecule in the DFT code, with a search for lower electronic states (37 atoms): 31 s on 16 vCPUs (AMD EPYC).", "optB88-vdW single point of a molecule in the DFT code, with a search for lower electronic states (37 atoms): 23 s on 16 vCPUs (AMD EPYC).", "HSE06-D3(BJ) single point of a molecule in the DFT code, with a search for lower electronic states (37 atoms): 22 s on one H200.", "ωB97M-V single point of a molecule in the DFT code, with a search for lower electronic states (37 atoms): 55 s on one H200.", "rev-vdW-DF2 single point of a molecule in the DFT code, with a search for lower electronic states (10 atoms): 14 s on 8 vCPUs (AMD EPYC).", "optB88-vdW single point of a molecule in the DFT code, with a search for lower electronic states (10 atoms): 15 s on 8 vCPUs (AMD EPYC).", "HSE06-D3(BJ) single point of a molecule in the DFT code, with a search for lower electronic states (10 atoms): 18 s on 8 vCPUs (AMD EPYC).", "ωB97M-V single point of a molecule in the DFT code, with a search for lower electronic states (10 atoms): 42 s on 8 vCPUs (AMD EPYC).", "rev-vdW-DF2 single points on 4 structures in the DFT code, with a search for lower electronic states (306 atoms): 796 s on 16 vCPUs (Intel Xeon).", "optB88-vdW single points on 4 structures in the DFT code, with a search for lower electronic states (306 atoms): 853 s on 16 vCPUs (Intel Xeon).", "HSE06-D3(BJ) single points on 4 structures in the DFT code, with a search for lower electronic states (306 atoms): 6,440 s on 16 vCPUs (Intel Xeon).", "a run of the DFT code that needed more memory, 2 runs (278 to 306 atoms): 712 to 1,500 s each on 16 vCPUs (Intel Xeon).", "ωB97M-V single points on 4 structures in the DFT code, with a search for lower electronic states (306 atoms): 4,811 s on 32 vCPUs (AMD EPYC).", "search for the precursor's poses on the layer with the learned potential PET-MAD and D3(BJ) (278 atoms): 2,854 s on 16 vCPUs (Intel Xeon).", "search for the precursor's reaction in the layer with the learned potential PET-MAD and D3(BJ), 2 runs (278 atoms): 10,950 to 12,461 s each on 16 vCPUs (AMD EPYC, Intel Xeon).", "rev-vdW-DF2 single points on 7 structures in the DFT code, with a search for lower electronic states (278 atoms): 872 s on 16 vCPUs (Intel Xeon).", "optB88-vdW single points on 7 structures in the DFT code, with a search for lower electronic states (278 atoms): 1,876 s on 16 vCPUs (Intel Xeon).", "HSE06-D3(BJ) single points on 7 structures in the DFT code, with a search for lower electronic states (278 atoms): 8,224 s on 16 vCPUs (Intel Xeon).", "ωB97M-V single points on 7 structures in the DFT code, with a search for lower electronic states (278 atoms): 8,930 s on 32 vCPUs (Intel Xeon).", "r²SCAN+rVV10 force constants by finite differences in the DFT code, 5 runs (37 to 278 atoms): 484 to 4,703 s each on 16 vCPUs (AMD EPYC, Intel Xeon).", "search for the precursor's way in between the inhibitors with the learned potential PET-MAD and D3(BJ) (278 atoms): 1,887 s on 16 vCPUs (AMD EPYC)."]}